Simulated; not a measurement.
{"formula": "LaNiIn4", "space_group": "Cmcm", "property": "a calculation that gave no result", "of": {"calculation": "a core-hole calculation", "settings": {"element": "La", "functional": "hse06"}}, "method": {"name": "a core-hole calculation in HSE06, for the crystal as relaxed in r²SCAN", "program": "dft"}, "structure": {"cell": {"a": 4.497, "b": 16.949, "c": 7.24}, "sites": [["La", "4c", 0, 0.3831, 0.25], ["Ni", "4c", 0, 0.7263, 0.25], ["In", "4a", 0, 0, 0], ["In", "4c", 0, 0.5768, 0.25], ["In", "8f", 0, 0.1899, 0.0495]], "relaxed_in": "r²SCAN", "starting_structure": "a measured one from the Crystallography Open Database"}, "ground_state": {"method": "r²SCAN", "program": "dft", "energy_above_hull_meV_per_atom": 0, "magnetic_order": "none"}, "notes_on_the_results": {"notes": ["The electrons did not reach self-consistency."]}, "run_times": {"this_calculation": ["HSE06 single point (12 atoms, 96 k-points): 61 s on 16 vCPUs (Intel Xeon).", "HSE06 ΔSCF core-level binding energy from a ground state and a spin-polarised core-hole run, with its SCF unconverged (48 atoms, 24 k-points): 35 min on 32 vCPUs (Intel Xeon).", "Together these used 19 vCPU-hours."]}}